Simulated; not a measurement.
{"formula": "Ca3Ir(CN)3", "space_group": "P6_3/m", "property": "electronic permittivity and Born charges", "method": {"name": "HSE06 perturbation theory, with the ions held, on the structure from r²SCAN", "program": "dft", "known_error": "In our tests of HSE06 on 19 crystals without moments, the electronic permittivity was typically 2% from the measured one, and at worst 35% too low."}, "notes": ["The indices and the reflectance, at normal incidence, hold well below the gap and above the vibrations, and the polarisability is by Clausius and Mossotti's relation. A single permittivity is a mean over directions, and the single index and the reflectance follow from the mean electronic permittivity. The principal indices are listed lowest first, and the birefringence is their spread.", "Tensors have x along a and y in the plane of a and b, and a Born tensor is that of the atom at its site's listed position, with a row for each direction of the field.", "The structure's stability wasn't tested in HSE06.", "The values leave out spin–orbit coupling."], "caution": "Some of these results are doubtful; see the notes after them.", "values": {"electronic_permittivity": 5.24, "refractive_index": 2.29, "principal_refractive_indices": [2.112, 2.372, 2.372], "birefringence": 0.26, "reflectance_below_the_gap": 0.154, "electronic_polarisability_Å3_per_formula_unit": 22.5, "electronic_permittivity_tensor": [[5.63, 0, 0], [0, 5.63, 0], [0, 0, 4.46]], "born_charges_e": [{"site": "Ca", "mean": 2.35, "tensor": [[1.66, -0.96, 0], [-1.15, 2.98, 0], [0, 0, 2.4]]}, {"site": "Ir", "mean": -4.05, "tensor": [[-3.88, -0.13, 0], [0.13, -3.88, 0], [0, 0, -4.38]]}, {"site": "C", "mean": 1.77, "tensor": [[3.8, -0.86, 0], [-0.22, 0.86, 0], [0, 0, 0.64]]}, {"site": "N", "mean": -2.76, "tensor": [[-4.98, 0.31, 0], [-0.22, -1.74, 0], [0, 0, -1.58]]}]}, "structure": {"cell": {"a": 8.564, "c": 5.067}, "sites": [["Ca", "6h", 0.3566, 0.0626, 0.25], ["Ir", "2c", "1/3", "2/3", 0.25], ["C", "6h", 0.1353, 0.7044, 0.25], ["N", "6h", 0.0185, 0.748, 0.25]], "relaxed_in": "r²SCAN", "starting_structure": "a guess, made by putting other elements into a known structure and scaling its cell"}, "ground_state": {"method": "r²SCAN", "program": "dft", "energy_above_hull_meV_per_atom": 13, "magnetic_order": "none"}, "notes_on_the_results": {"notes": ["Where the gap without exact exchange is narrow or closed, as it is here, HSE06's electronic permittivity can be far off.", "The remaining notes are on the crystal's structure and ground state.", "At its size, the gap in r²SCAN is typically 20 to 40% too narrow, by our tests, and can be under half the real one."]}, "run_times": {"this_property": ["HSE06 single point (20 atoms, 45 k-points): 31 s on 16 vCPUs (Intel Xeon).", "HSE06 DFPT permittivity and Born charges with their ground state (20 atoms, 45 k-points, further k-points of its own for the field's response): 2.2 min on 32 vCPUs (Intel Xeon).", "Together these used 79 vCPU-minutes."]}}